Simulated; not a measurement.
{"formula": "Rb3TlF6", "space_group": "I4/mmm", "property": "surface energy and band edges", "of": {"face": "(1 1 0)", "terminations": ["half a plane of F, with 2 Rb at 0.91 Å beneath it as cut", "half a plane of F, with RbTlF2 at 1.51 Å beneath it as cut"]}, "method": {"name": "r²SCAN on a slab", "program": "dft"}, "notes": ["The cut leaves half of one plane on each side, and a face that ends in a whole plane can have very different values.", "The cut breaks 21.3 Rb–F (2.75 to 3.64 Å) and 2.1 Tl–F (2.13 Å) bonds per nm², for the two new faces together.", "The slab's two sides differ, so its energy and stress are their means, and any pair of numbers is in the order of the terminations.", "The slab is bare and stoichiometric. A learned potential (PET-OMat) chose its cut and starting positions, from which r²SCAN relaxed it, with its middle held.", "The values leave out spin–orbit coupling.", "The remaining notes are on the crystal's structure and ground state.", "A real form can lie above another if it is made at high pressure or temperature. DFT can also misrank two forms, as r²SCAN puts rutile above anatase, and hcp Co above bcc.", "The gap of a halide in r²SCAN is typically 25 to 35% too narrow, by our tests."], "caution": "Some of these results are doubtful; see the notes after them.", "structure": {"cell": {"a": 6.819, "c": 9.742}, "sites": [["Rb", "2a", 0, 0, 0], ["Rb", "4d", 0, 0.5, 0.25], ["Tl", "2b", 0, 0, 0.5], ["F", "4e", 0, 0, 0.269], ["F", "8j", 0.1876, 0.5, 0]], "relaxed_in": "r²SCAN", "starting_structure": "a calculated one from the Materials Project", "slab": {"atoms": 50, "thickness_A": 24.1, "surface_cell": {"a": 6.85, "b": 6.85, "gamma": 89.4}}}, "values": {"mean_surface_energy_J_per_m2": null, "ionisation_energy_eV": null, "electron_affinity_eV": null}, "ground_state": {"method": "r²SCAN", "program": "dft", "energy_above_hull_meV_per_atom": 103, "magnetic_order": "none"}, "notes_on_the_results": {"notes": ["More than 3.5 Å below the face, neighbouring atoms move 1.1 Å against each other as the slab relaxes, so it may no longer be a piece of this crystal. The relaxed slab lies lower in energy than the crystal. So its figures are unreliable, and none is given as a value.", "The remaining notes are on the crystal's structure and ground state.", "The crystal lies 103 meV per atom above another structure of this formula, one built by analogy with a form of Rb₃TlCl₆, in space group P2_1/c."], "on_the_method": {"known_error": "None applies, since it gives no value."}}, "run_times": {"this_property": ["The learned potential PET-OMat, first guess at the structure, which DFT may not use (10 atoms): 8 s on 4 vCPUs (Intel Xeon).", "The learned potential PET-OMat, screening and relaxations of candidate slabs, 4 runs (at most 128 atoms): from 1.9 min (1 face) to 10 min (12 faces) on 16 vCPUs, summing to 18 min.", "r²SCAN relaxation in a fixed cell, 7 runs (cell with vacuum): from 11 s (30 atoms, 9 k-points, 7 steps) to 2.0 min (80 atoms, 4 k-points, 16 steps) on 16 vCPUs, summing to 7.2 min.", "r²SCAN single point, 9 runs: from 34 s (50 atoms, 9 k-points, cell with vacuum) to 3.2 min (80 atoms, 32 k-points, cell with vacuum) on 16 vCPUs, summing to 11 min.", "r²SCAN single point, 6 runs: from 10 s (10 atoms, 45 k-points) to 65 s (30 atoms, 9 k-points, cell with vacuum) on 4 vCPUs (Intel Xeon), summing to 2.8 min.", "r²SCAN single point with band energies, 3 runs (cell with vacuum): from 43 s (50 atoms, 9 k-points, bands at 13 k-points) to 2.0 min (80 atoms, 6 k-points, bands at 14 k-points) on 16 vCPUs (Intel Xeon), summing to 3.7 min.", "r²SCAN single point with band energies (10 atoms, 3×3×3 k-mesh, bands at 1 k-point): 6 s on 4 vCPUs (Intel Xeon).", "HSE06 single point with band energies (10 atoms, 3×3×3 k-mesh, bands at 2 k-points): 10 s on 16 vCPUs (Intel Xeon).", "Together these used 11 vCPU-hours.", "These runs were for 5 cuts of its faces together."]}}